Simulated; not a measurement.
{"material": "V₃Rh on InGaP₂(001)", "family": "metallic compounds on III–V and II–VI semiconductors", "design": {"semiconductor": "InGaP2", "face": "(001)", "contact": "V3Rh"}, "name": "V₃Rh on InGaP₂(001)", "semiconductor": "InGaP2", "semiconductor_face": "(001)", "contact": "V3Rh", "contact_structure": "relaxed from COD 1538188", "contact_space_group": "Pm-3n", "spin": "none, so any magnetic order is left out", "terminating_element": null, "segregated_element": null, "method": "Periodic cells of alternating semiconductor and contact, each with two interfaces and its own orientation of the contact, which takes the strain. The learned potential PET-MAD chose each cell's endings and arrangement. Our DFT code then relaxed all but the semiconductor's middle in r²SCAN (PAW, 480 eV). A barrier joins r²SCAN's Fermi level to the bulk's HSE06 band edges through the electrostatic potential in that middle, with spin–orbit coupling in the valence edge. It and the interface energy are means of the cell's two interfaces. The interface energy is against the bulk semiconductor and the strained contact, whose strain energy is the learned potential's, at the chemical potentials given, which are in the middle of any range that is left free, and against the pure element for any added atoms. That with no reservoir has each cell at the potentials that favour it least, of those that the two crystals allow with the difference between the two mixed elements held as given. A relaxation has settled once its forces are under 0.12 eV/Å and the next step promises under 0.03 eV, or once they are under 0.35 eV/Å and two steps have gained under 0.03 eV.", "check_against_measurements": {"summary": "This method failed its comparison with measurements on such contacts. Against 47 published barriers of cleanly laid contacts on III–V crystals, nearly all pure metals and two on an antimony-covered face, it was 0.30 eV off (root mean square), and 0.19 eV too low on average. The difference between two contacts on one crystal was 0.22 eV off, which is worse than the 0.17 eV of predicting none, though the difference between two semiconductors under one metal did beat that. These compounds, the ordered alloys and interface energies are unchecked. So these values are this method's, and aren't known to be a real contact's.", "properties": {}}, "notes": ["with one cell, the barrier is that of the arrangement found, and another search could give a different one", "every interface is clean and at 0 K; the search lets the outer 3 to 4 Å of each crystal mix, which for a reactive metal can take up most or all of the contact, as that may be only 11 Å thick", "the search is short and can miss the lowest arrangement, and the barriers have no image lowering or band bending", "the k-mesh is shifted to leave out the zone's centre, so states at a band's very edge aren't sampled; a negative barrier means that the Fermi level lies in the band, and its size is rough", "VASP supplied the band edges' small steps from the k-mesh to the true extrema, and the spin–orbit shift", "the two mixed elements' chemical potentials differ as the energies of formation of InP and GaP do, or as nearly as the contact allows", "InGaP₂ is an ordered crystal, which stands for the alloy with equal parts"], "caution": "Some of these results are doubtful; see the notes after them.", "electron_barrier_eV": 0.8, "hole_barrier_eV": 0.94, "hse06_band_gap_eV": 1.73, "interface_energy_J_per_m2": 0.19, "interface_energy_with_no_reservoir_J_per_m2": 0.7, "values_are": "means over the cells", "cells_without_a_result": 0, "barrier_standard_error_eV": 0.14, "barrier_standard_error_is": "from the 0.14 eV by which such a contact's cells usually scatter", "chemical_potentials_against_the_elements_eV": {"In": -0.35, "Ga": -0.64, "P": -0.35, "V": -0.24, "Rh": -0.73}, "cells": [{"contact_face": "(110)", "contact_strains_percent": [3.3, -2.6], "area_angstrom2": 96.1, "formula": "Ga24In24P55Rh19V72", "electron_barrier_eV": 0.8, "hole_barrier_eV": 0.94, "interface_energy_J_per_m2": 0.19, "rough_electron_barriers_at_the_semiconductors_upper_and_lower_faces_from_the_field_in_its_middle_eV": [0.93, 0.66], "k_mesh": [4, 2, 1], "largest_force_eV_per_angstrom": 0.057, "relaxation_settled": true, "thickest_mixed_layer_angstrom": 1.0, "contact_atoms": 91, "contact_atoms_over_3.6_angstrom_from_the_semiconductors": 54, "structure_from_the_learned_potential": {"lattice_angstrom": [[8.004, 0.0, 0.0], [0.0, 12.006, 0.0], [0.448, -2.046, 36.906]], "species": ["Rh", "Rh", "Rh", "Rh", "Rh", "Rh", "V", "V", "V", "V", "V", "V", "V", "V", "V", "V", "V", "V", "V", "V", "V", "V", "V", "V", "P", "P", "P", "P", "P", "P", "In", "In", "In", "In", "In", "In", "P", "P", "P", "P", "P", "P", "Ga", "Ga", "Ga", "Ga", "Ga", "Ga", "P", "P", "P", "P", "P", "P", "In", "In", "In", "In", "In", "In", "P", "P", "P", "P", "P", "P", "Ga", "Ga", "Ga", "Ga", "Ga", "Ga", "P", "P", "P", "P", "P", "P", "In", "In", "In", "In", "In", "In", "P", "P", "P", "P", "P", "P", "Ga", "Ga", "Ga", "Ga", "Ga", "Ga", "P", "P", "P", "P", "P", "P", "In", "In", "In", "In", "In", "In", "P", "P", "P", "P", "P", "P", "Ga", "Ga", "Ga", "Ga", "Ga", "Ga", "Rh", "P", "P", "P", "P", "P", "P", "P", "V", "V", "V", "V", "V", "V", "V", "V", "V", "V", "V", "V", "V", "V", "V", "V", "V", "V", "Rh", "Rh", "Rh", "Rh", "Rh", "Rh", "V", "V", "V", "V", "V", "V", "V", "V", "V", "V", "V", "V", "V", "V", "V", "V", "V", "V", "Rh", "Rh", "Rh", "Rh", "Rh", "Rh", "V", "V", "V", "V", "V", "V", "V", "V", "V", "V", "V", "V", "V", "V", "V", "V", "V", "V"], "cartesian_positions_angstrom": [[6.136, 10.056, -15.006], [2.085, 10.028, -15.004], [4.741, 6.021, -14.973], [3.485, 2.062, -14.964], [0.82, 6.062, -14.948], [7.405, 2.021, -14.938], [4.13, 8.55, -14.258], [4.092, 11.537, -14.252], [6.748, 7.524, -14.244], [1.481, 0.56, -14.224], [6.832, 4.564, -14.172], [1.389, 3.519, -14.165], [4.115, 4.042, -13.285], [0.108, 10.037, -13.31], [6.767, 0.031, -13.272], [1.458, 8.051, -13.27], [2.767, 6.058, -13.136], [5.457, 2.026, -13.11], [5.482, 9.588, -12.454], [2.734, 10.487, -12.448], [5.447, 6.556, -12.448], [2.786, 1.534, -12.445], [0.086, 2.525, -12.372], [0.149, 5.566, -12.376], [7.387, 8.03, -12.053], [0.827, 0.038, -12.046], [3.575, 8.147, -12.004], [4.654, 11.916, -11.996], [2.087, 3.926, -11.969], [6.151, 4.174, -11.961], [5.994, 1.87, -10.204], [2.023, 6.204, -10.179], [2.04, 10.091, -9.874], [5.983, 9.907, -9.837], [1.995, 1.852, -9.828], [5.99, 6.221, -9.806], [4.093, 2.007, -8.389], [7.926, 1.985, -8.395], [0.067, 6.029, -8.388], [3.903, 6.01, -8.368], [0.021, 10.006, -8.316], [4.005, 10.004, -8.218], [0.008, 0.01, -7.014], [-0.008, 4.009, -7.068], [0.01, 7.998, -7.007], [4.037, 12.03, -6.998], [3.992, 4.004, -7.052], [3.978, 7.989, -6.983], [6.028, 0.008, -5.704], [5.999, 4.011, -5.746], [6.004, 7.987, -5.718], [2.017, 12.025, -5.722], [1.99, 3.989, -5.744], [1.988, 7.996, -5.694], [6.003, 10.005, -4.164], [6.003, 2.001, -4.164], [6.003, 6.003, -4.164], [2.001, 10.005, -4.164], [2.001, 2.001, -4.164], [2.001, 6.003, -4.164], [8.004, 10.005, -2.616], [0.0, 2.001, -2.616], [0.0, 6.003, -2.616], [4.002, 10.005, -2.616], [4.002, 2.001, -2.616], [4.002, 6.003, -2.616], [0.0, 0.0, -1.308], [0.0, 4.002, -1.308], [0.0, 8.004, -1.308], [4.002, 12.006, -1.308], [4.002, 4.002, -1.308], [4.002, 8.004, -1.308], [6.003, 0.0, 0.0], [6.003, 4.002, 0.0], [6.003, 8.004, 0.0], [2.001, 12.006, 0.0], [2.001, 4.002, 0.0], [2.001, 8.004, 0.0], [6.003, 10.005, 1.549], [6.003, 2.001, 1.549], [6.003, 6.003, 1.549], [2.001, 10.005, 1.549], [2.001, 2.001, 1.549], [2.001, 6.003, 1.549], [8.004, 10.005, 3.098], [0.0, 2.001, 3.098], [0.0, 6.003, 3.098], [4.002, 10.005, 3.098], [4.002, 2.001, 3.098], [4.002, 6.003, 3.098], [0.0, 0.0, 4.406], [0.0, 4.002, 4.406], [0.0, 8.004, 4.406], [4.002, 12.006, 4.406], [4.002, 4.002, 4.406], [4.002, 8.004, 4.406], [6.0, 0.006, 5.776], [6.003, 4.0, 5.724], [5.992, 7.997, 5.741], [2.012, 11.986, 5.681], [2.0, 3.99, 5.673], [2.005, 8.016, 5.68], [1.956, 6.003, 7.189], [2.053, 1.98, 7.204], [2.078, 10.008, 7.238], [5.923, 5.985, 7.31], [5.943, 9.983, 7.334], [6.026, 2.044, 7.343], [0.062, 9.795, 8.755], [0.105, 1.946, 8.805], [7.987, 5.933, 8.79], [3.883, 6.06, 8.811], [3.977, 2.108, 8.843], [3.952, 10.051, 8.961], [0.668, 4.032, 10.008], [3.376, 4.124, 10.098], [0.075, 11.632, 10.154], [0.434, 7.834, 10.182], [4.081, 0.129, 10.198], [3.573, 7.986, 10.321], [0.517, 1.771, 11.213], [5.871, 7.37, 11.226], [2.656, 1.911, 12.223], [6.416, 1.944, 12.242], [1.188, 10.006, 12.263], [5.327, 10.186, 12.28], [3.724, 5.817, 12.28], [0.093, 5.887, 12.278], [1.896, 4.27, 12.414], [1.9, 7.574, 12.437], [4.539, 3.473, 12.634], [7.277, 11.557, 12.658], [7.245, 8.552, 12.632], [4.542, 0.463, 12.653], [4.542, 8.008, 13.224], [5.908, 5.981, 13.311], [7.239, 3.95, 13.445], [1.872, -0.007, 13.507], [3.242, 10.01, 13.516], [0.557, 1.984, 13.713], [3.248, 2.508, 14.441], [0.597, 6.528, 14.436], [0.547, 9.494, 14.47], [5.894, 1.477, 14.498], [3.182, 5.46, 14.47], [5.939, 10.508, 14.499], [6.519, 7.959, 15.127], [2.61, 8.005, 15.13], [5.263, 4.019, 15.158], [1.205, 4.003, 15.198], [3.869, 11.99, 15.217], [7.922, -0.017, 15.265], [4.557, 9.482, 16.023], [7.219, 5.495, 16.012], [1.908, 1.502, 16.098], [4.58, 6.504, 16.003], [7.222, 2.497, 16.095], [1.91, 10.491, 16.062], [1.899, 6.006, 16.886], [4.567, 2.006, 16.902], [7.22, 9.966, 16.907], [3.239, 3.996, 16.9], [5.887, -0.01, 16.931], [0.559, 7.988, 16.873], [3.224, 8.484, 17.688], [5.901, 4.495, 17.703], [0.558, 0.485, 17.754], [5.891, 7.492, 17.687], [0.573, 3.507, 17.724], [3.232, 11.502, 17.74], [3.897, 5.996, 18.55], [6.568, 1.998, 18.593], [1.225, 9.996, 18.563], [7.898, 5.992, 18.545], [2.567, 1.997, 18.591], [5.224, 9.989, 18.568], [1.892, 7.5, 19.382], [4.56, 3.498, 19.414], [7.229, 11.502, 19.42], [1.9, 4.494, 19.414], [4.568, 0.493, 19.426], [7.235, 8.488, 19.396], [7.232, 3.99, 20.238], [1.892, 0.0, 20.253], [4.558, 7.996, 20.206], [0.562, 1.996, 20.264], [3.227, 10.0, 20.227], [5.894, 5.992, 20.214], [0.568, 6.488, 21.061], [3.231, 2.502, 21.107], [5.902, 10.506, 21.097], [3.221, 5.491, 21.091], [5.897, 1.489, 21.114], [0.552, 9.507, 21.072]]}, "structure_relaxed_in_r2scan": {"lattice_angstrom": [[8.004, 0.0, 0.0], [0.0, 12.006, 0.0], [0.45, -2.052, 36.897]], "species": ["Rh", "Rh", "Rh", "Rh", "Rh", "Rh", "V", "V", "V", "V", "V", "V", "V", "V", "V", "V", "V", "V", "V", "V", "V", "V", "V", "V", "P", "P", "P", "P", "P", "P", "In", "In", "In", "In", "In", "In", "P", "P", "P", "P", "P", "P", "Ga", "Ga", "Ga", "Ga", "Ga", "Ga", "P", "P", "P", "P", "P", "P", "In", "In", "In", "In", "In", "In", "P", "P", "P", "P", "P", "P", "Ga", "Ga", "Ga", "Ga", "Ga", "Ga", "P", "P", "P", "P", "P", "P", "In", "In", "In", "In", "In", "In", "P", "P", "P", "P", "P", "P", "Ga", "Ga", "Ga", "Ga", "Ga", "Ga", "P", "P", "P", "P", "P", "P", "In", "In", "In", "In", "In", "In", "P", "P", "P", "P", "P", "P", "Ga", "Ga", "Ga", "Ga", "Ga", "Ga", "Rh", "P", "P", "P", "P", "P", "P", "P", "V", "V", "V", "V", "V", "V", "V", "V", "V", "V", "V", "V", "V", "V", "V", "V", "V", "V", "Rh", "Rh", "Rh", "Rh", "Rh", "Rh", "V", "V", "V", "V", "V", "V", "V", "V", "V", "V", "V", "V", "V", "V", "V", "V", "V", "V", "Rh", "Rh", "Rh", "Rh", "Rh", "Rh", "V", "V", "V", "V", "V", "V", "V", "V", "V", "V", "V", "V", "V", "V", "V", "V", "V", "V"], "cartesian_positions_angstrom": [[6.106, 10.048, -15.0], [2.107, 10.035, -14.999], [4.767, 6.031, -14.968], [3.447, 2.048, -14.962], [0.782, 6.042, -14.961], [7.439, 2.04, -14.95], [4.099, 8.536, -14.217], [4.113, 11.544, -14.206], [6.763, 7.554, -14.226], [1.456, 0.528, -14.206], [6.815, 4.563, -14.119], [1.396, 3.518, -14.113], [4.108, 4.042, -13.282], [0.104, 10.035, -13.31], [6.774, 0.038, -13.261], [1.442, 8.037, -13.266], [2.774, 6.069, -13.167], [5.446, 2.018, -13.142], [5.476, 9.6, -12.448], [2.729, 10.47, -12.434], [5.448, 6.558, -12.436], [2.765, 1.534, -12.445], [0.071, 2.445, -12.349], [0.152, 5.638, -12.362], [7.384, 8.051, -12.021], [0.82, 0.015, -12.008], [3.551, 8.121, -11.958], [4.66, 11.947, -11.944], [2.088, 3.962, -11.904], [6.137, 4.143, -11.894], [6.037, 1.926, -10.207], [1.984, 6.126, -10.162], [2.056, 10.097, -9.88], [5.982, 9.899, -9.856], [2.044, 1.938, -9.844], [5.962, 6.139, -9.822], [4.133, 2.009, -8.403], [7.965, 1.989, -8.41], [0.038, 6.015, -8.383], [3.879, 5.996, -8.378], [0.024, 9.999, -8.338], [4.014, 10.0, -8.227], [0.023, 0.006, -7.036], [-0.005, 4.002, -7.063], [-0.002, 7.992, -7.024], [4.049, 12.03, -7.01], [3.996, 3.996, -7.054], [3.969, 7.98, -6.996], [6.042, 0.007, -5.71], [6.001, 4.014, -5.739], [5.994, 7.989, -5.72], [2.025, 12.024, -5.726], [1.994, 3.985, -5.738], [1.978, 7.999, -5.7], [6.003, 10.005, -4.164], [6.003, 2.001, -4.164], [6.003, 6.003, -4.164], [2.001, 10.005, -4.164], [2.001, 2.001, -4.164], [2.001, 6.003, -4.164], [8.004, 10.005, -2.616], [0.0, 2.001, -2.616], [0.0, 6.003, -2.616], [4.002, 10.005, -2.616], [4.002, 2.001, -2.616], [4.002, 6.003, -2.616], [0.0, 0.0, -1.308], [0.0, 4.002, -1.308], [0.0, 8.004, -1.308], [4.002, 12.006, -1.308], [4.002, 4.002, -1.308], [4.002, 8.004, -1.308], [6.003, 0.0, 0.0], [6.003, 4.002, 0.0], [6.003, 8.004, 0.0], [2.001, 12.006, 0.0], [2.001, 4.002, 0.0], [2.001, 8.004, 0.0], [6.003, 10.005, 1.549], [6.003, 2.001, 1.549], [6.003, 6.003, 1.549], [2.001, 10.005, 1.549], [2.001, 2.001, 1.549], [2.001, 6.003, 1.549], [8.004, 10.005, 3.098], [0.0, 2.001, 3.098], [0.0, 6.003, 3.098], [4.002, 10.005, 3.098], [4.002, 2.001, 3.098], [4.002, 6.003, 3.098], [0.0, 0.0, 4.406], [0.0, 4.002, 4.406], [0.0, 8.004, 4.406], [4.002, 12.006, 4.406], [4.002, 4.002, 4.406], [4.002, 8.004, 4.406], [5.997, 0.003, 5.773], [6.005, 4.004, 5.723], [5.993, 7.997, 5.737], [2.013, 11.996, 5.689], [2.004, 4.001, 5.679], [2.004, 8.032, 5.69], [1.977, 6.017, 7.196], [2.073, 1.993, 7.214], [2.056, 10.024, 7.263], [5.938, 5.99, 7.307], [5.934, 9.977, 7.335], [6.031, 2.041, 7.336], [0.039, 9.841, 8.785], [0.115, 1.939, 8.798], [8.001, 5.958, 8.786], [3.91, 6.079, 8.817], [3.996, 2.116, 8.853], [3.945, 10.038, 8.971], [0.695, 4.07, 10.019], [3.359, 4.132, 10.073], [0.014, 11.741, 10.124], [0.408, 7.871, 10.189], [4.106, 0.129, 10.203], [3.535, 7.999, 10.32], [0.47, 1.884, 11.23], [5.861, 7.4, 11.257], [2.643, 1.896, 12.184], [6.386, 1.928, 12.211], [1.206, 10.043, 12.255], [5.324, 10.18, 12.254], [3.732, 5.804, 12.256], [0.094, 5.837, 12.222], [1.916, 4.298, 12.416], [1.895, 7.577, 12.438], [4.536, 3.442, 12.665], [7.277, 11.536, 12.626], [7.266, 8.601, 12.664], [4.524, 0.459, 12.66], [4.53, 8.008, 13.24], [5.904, 5.951, 13.256], [7.235, 3.91, 13.446], [1.873, 0.014, 13.538], [3.253, 10.028, 13.505], [0.547, 1.968, 13.713], [3.218, 2.481, 14.418], [0.596, 6.482, 14.377], [0.573, 9.499, 14.457], [5.901, 1.49, 14.478], [3.178, 5.474, 14.443], [5.916, 10.499, 14.477], [6.563, 7.968, 15.139], [2.579, 8.007, 15.16], [5.228, 4.002, 15.173], [1.216, 3.98, 15.208], [3.886, 11.993, 15.244], [7.893, -0.022, 15.273], [4.569, 9.464, 16.036], [7.214, 5.484, 16.01], [1.906, 1.476, 16.108], [4.585, 6.507, 15.995], [7.204, 2.51, 16.104], [1.9, 10.495, 16.066], [1.892, 5.999, 16.878], [4.559, 1.999, 16.904], [7.217, 9.968, 16.909], [3.232, 3.992, 16.882], [5.887, -0.013, 16.919], [0.55, 7.982, 16.867], [3.221, 8.472, 17.699], [5.887, 4.49, 17.718], [0.552, 0.477, 17.764], [5.893, 7.489, 17.699], [0.565, 3.511, 17.734], [3.239, 11.497, 17.755], [3.897, 5.989, 18.547], [6.563, 1.992, 18.593], [1.222, 9.986, 18.565], [7.891, 5.987, 18.546], [2.563, 1.995, 18.594], [5.222, 9.987, 18.572], [1.901, 7.494, 19.38], [4.562, 3.494, 19.414], [7.225, 11.506, 19.418], [1.894, 4.484, 19.402], [4.564, 0.486, 19.427], [7.215, 8.479, 19.392], [7.225, 3.98, 20.252], [1.893, -0.006, 20.261], [4.558, 7.989, 20.222], [0.559, 1.992, 20.262], [3.224, 9.988, 20.232], [5.891, 5.987, 20.222], [0.57, 6.486, 21.05], [3.214, 2.489, 21.116], [5.889, 10.516, 21.096], [3.223, 5.47, 21.079], [5.906, 1.488, 21.123], [0.541, 9.494, 21.063]]}}], "notes_on_the_results": {"notes": ["in cell 1 the two interfaces together are rich in the semiconductor's anions, as the search could choose among a face's endings and add atoms; a real contact with fewer to draw on could have another barrier", "the search could add or remove atoms at the chemical potentials given, as if from a reservoir, and the interface energy includes what that gained; had the two crystals been their only source, with pure elements left over or the alloy's proportions shifted, the same cells would give 0.70 J/m², or less if those elements reacted in turn", "along (001) this ordered alloy is a stack of pure planes, and the search tried only three of each face's four endings, so which parent compound's layer meets the contact, and a surplus of up to a plane, may come from that limit or from only a slight preference"]}, "run_times": ["structure search with the learned potential PET-MAD, 2 runs (170 to 194 atoms): 976 to 1,125 s each on 16 vCPUs (AMD EPYC, Intel Xeon).", "r²SCAN relaxation in our DFT code (194 atoms): 360 s on 16 vCPUs (AMD EPYC).", "r²SCAN single point in our DFT code (194 atoms): 715 s on 60 vCPUs (Intel Xeon)."]}